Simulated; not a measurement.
{"formula": "Sr2BiInO6", "space_group": "P2_1/c", "property": "lattice thermal conductivity", "of": {"temperature_K": 600}, "method": {"name": "the phonons' Boltzmann equation with three-phonon, four-phonon and isotope scattering, and wave-like tunnelling between branches, on forces from r²SCAN", "program": "The DFT code, phono3py 4.13 and FourPhonon 1.3, with our own scripts for the force constants", "known_error": "In our test of r²SCAN near 300 K on 7 crystals with such strongly damped phonons, it was typically a factor of 1.4 from the measured value, and mostly too low."}, "notes": ["The crystal is taken as perfectly ordered, and any mixing of its elements on one kind of site, as in a solid solution, would usually lower the conductivity, and greatly if their masses differ widely.", "The conductivity is a mean over directions, for the perfect lattice as it is at 0 K, whether or not that survives to this temperature.", "The force constants were fitted to the forces in 70 randomly displaced supercells, with Born charges found by perturbation theory with r²SCAN.", "The strongest bonds set the cubic forces' share, which says little of a loosely held atom.", "The carriers' medians are weighted by the heat that each mode carries, and that of the free path needn't be the product of the other two. These medians follow whichever modes still carry the heat, so more scattering can raise them.", "Branches are counted from the lowest at each wavevector.", "The phonons' mesh has 315 wavevectors, and a listed mode's share of the heat is that of all its equivalent wavevectors together. The modes nearest Γ also stand for the longer waves that the mesh misses, so their shares, and those of the lowest frequencies, depend on the mesh. The four-phonon rates are sampled at random, so the lifetime and share of a mode that is scattered mostly that way can be far off.", "Tunnelling between branches is in the conductivity, and is left out of the shares of the heat and of the medians.", "Wavevectors q are in the reciprocal axes of the conventional cell.", "The vibrations are calculated without spin–orbit coupling, which can shift them with such heavy atoms.", "The remaining notes are on the crystal's structure and ground state.", "The gap of an oxide of Zn, Cd, In or tetravalent Sn in r²SCAN is often half the real one."], "caution": "Some of these results are doubtful; see the notes after them.", "values": {"conductivity_W_per_m_K": 1.9, "conductivity_by_axis_W_per_m_K": {"a": 1.9, "b": 1.9, "c": 2.0}, "principal_conductivities_W_per_m_K": [1.9, 1.9, 2.1], "isotopically_pure_conductivity_W_per_m_K": 1.9, "conductivity_in_100_nm_grains_W_per_m_K": 1.7, "conductivity_by_axis_within_one_100_nm_grain_W_per_m_K": {"a": 1.7, "b": 1.6, "c": 1.7}, "frequency_below_which_heat_is_carried_in_100_nm_grains_cm-1": {"50%": 62, "90%": 328}, "percent_of_heat_by_the_lowest_three_branches_in_100_nm_grains": 65, "lattice_thermal_diffusivity_mm2_per_s": 0.7, "isochoric_heat_capacity_MJ_per_m3_K": 2.77, "heat_carriers": {"median_free_path_nm": 15, "median_speed_km_per_s": 2.8, "median_lifetime_ps": 4.8, "percent_of_heat_capacity_that_carries_half_the_heat": 0.42}, "frequency_below_which_heat_is_carried_cm-1": {"50%": 56, "90%": 241}, "percent_of_heat_by_frequency_cm-1": {"0 to 50": 46, "50 to 100": 31, "100 to 150": 8, "150 to 200": 2, "200 to 250": 2, "250 to 300": 1, "300 to 350": 1, "350 to 400": 1, "400 to 450": 1, "450 to 500": 2, "over 500": 3}, "percent_of_heat_by_branch": {"1": 21, "2": 21, "3": 29, "4": 3, "5": 2, "6": 1, "7 to 60": 23}, "modes_that_carry_the_most_heat": [{"branch": 3, "at": "q = (1/9, 0, 0)", "equivalent_wavevectors": 2, "frequency_cm-1": 44, "speed_km_per_s": 5.5, "lifetime_ps": 13, "percent_of_heat": 4.6}, {"branch": 3, "at": "q = (0, 1/7, 1/5)", "equivalent_wavevectors": 4, "frequency_cm-1": 64, "speed_km_per_s": 5.3, "lifetime_ps": 6.9, "percent_of_heat": 4.3}, {"branch": 3, "at": "q = (1/9, 0, −1/5)", "equivalent_wavevectors": 2, "frequency_cm-1": 40, "speed_km_per_s": 5.3, "lifetime_ps": 12, "percent_of_heat": 3.7}, {"branch": 3, "at": "q = (0, 1/7, 0)", "equivalent_wavevectors": 2, "frequency_cm-1": 43, "speed_km_per_s": 5.1, "lifetime_ps": 9.4, "percent_of_heat": 3.4}, {"branch": 3, "at": "q = (0, 0, 1/5)", "equivalent_wavevectors": 2, "frequency_cm-1": 46, "speed_km_per_s": 5.5, "lifetime_ps": 8.7, "percent_of_heat": 3.1}, {"branch": 3, "at": "q = (1/9, 1/7, 0)", "equivalent_wavevectors": 4, "frequency_cm-1": 62, "speed_km_per_s": 5.1, "lifetime_ps": 5.0, "percent_of_heat": 2.9}, {"branch": 3, "at": "q = (1/9, 1/7, −1/5)", "equivalent_wavevectors": 4, "frequency_cm-1": 60, "speed_km_per_s": 5.2, "lifetime_ps": 4.9, "percent_of_heat": 2.8}, {"branch": 2, "at": "q = (0, 1/7, 0)", "equivalent_wavevectors": 2, "frequency_cm-1": 26, "speed_km_per_s": 3.2, "lifetime_ps": 15, "percent_of_heat": 2.1}], "heat_capacity_weighted_anharmonic_linewidth_percent_of_frequency": 7.8, "cubic_forces_at_classical_thermal_displacements_percent_of_harmonic": 24, "four_phonon_percent_of_heat_carrying_phonons_scattering": 16, "tunnelling_percent_of_conductivity": 30}, "structure": {"cell": {"a": 5.822, "b": 5.909, "c": 10.103, "beta": 125.15}, "sites": [["Sr", "4e", 0.2604, 0.0422, 0.7506], ["Bi", "2a", 0, 0, 0], ["In", "2d", 0.5, 0, 0.5], ["O", "4e", 0.1608, 0.0275, 0.2467], ["O", "4e", 0.249, 0.7119, 0.0464], ["O", "4e", 0.334, 0.2047, 0.0443]], "relaxed_in": "r²SCAN", "starting_structure": "a calculated one from the Alexandria database"}, "ground_state": {"method": "r²SCAN", "program": "dft", "energy_above_hull_meV_per_atom": 0, "magnetic_order": "none"}, "notes_on_the_results": {"notes": ["The direction of the lowest principal value lies along b.", "The conductivity would be 16% higher without four-phonon scattering, and unchanged in the relaxation-time approximation.", "Our own correction for the longest sound waves, which phono3py's mesh samples poorly, gives 13% of the conductivity.", "The grains' walls are taken to scatter every phonon. The conductivity in grains includes 0.59 W/(m K) of tunnelling, which was calculated again with the walls' scattering added to the modes' widths. The values by axis within one grain include tunnelling.", "Tunnelling isn't calculated again for the mean values without four-phonon scattering and with one isotope of each element, but is held at 0.59 W/(m K).", "By the fitted force constants, the lowest optical mode at Γ is 79 cm⁻¹, with 41% of its kinetic energy on Bi, 34% on Sr and 16% on O; and the lowest mode of the waves that double the cell, at q = (0, 0, 1/2), is 57 cm⁻¹, moving the atoms mostly along a, with 37% of its kinetic energy on Bi, 29% on Sr, 18% on In and 15% on O. A mode can be low because its atoms are heavy, so these shares needn't show which atom is held most loosely.", "At 600 K its phonons are strongly damped. Heat then also shifts their frequencies, which is left out, and can change the value by a third or more.", "A separate calculation of its harmonic spectrum, by frozen waves, found no imaginary mode at its own wavevectors.", "The remaining notes are on the crystal's structure and ground state.", "Learned potentials relaxed some other structures of this formula and put them higher, and DFT didn't calculate them, so one may still be lower."]}, "run_times": {"this_property": ["Drawing of randomly displaced supercells: 2 s on 4 vCPUs (AMD EPYC).", "r²SCAN single point, 74 runs: from 9 s (80 atoms, 4 k-points) to 48 s (100 atoms, 12 k-points) on 16 vCPUs (AMD EPYC), summing to 23 min.", "r²SCAN DFPT permittivity and Born charges with their ground state (20 atoms, 60 k-points, further k-points of its own for the field's response): 94 s on 16 vCPUs (AMD EPYC).", "phono3py and FourPhonon, phonon Boltzmann transport with three-phonon scattering and randomly sampled four-phonon processes, after a fit of force constants to given forces (20 atoms, 315 three-phonon q-points): 4.4 min on 16 vCPUs (Intel Xeon).", "Together these used 7.7 vCPU-hours."]}}